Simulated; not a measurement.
{"material": "amorphous Ti₀.₈Hf₀.₂O₁.₄₅N₀.₃₆ on GaN", "family": "amorphous insulators on GaN and silicon carbide", "design": {"channel": "GaN", "host": "Ti", "guest": "Hf", "share": 0.2, "nitrogen": 0.2}, "what": "one periodic stack of amorphous Ti₀.₈Hf₀.₂O₁.₄₅N₀.₃₆ and GaN(0001), with two interfaces", "formula": "Ga120Hf8Ti32H18N136O65", "method": "Quenched from the melt with the learned potential PET-MAD, and partly relaxed in r²SCAN with the channel's inner planes held. The barriers use this stack's line-up, HSE06 edges for the channel, and dielectric-dependent PBE0 edges for the vibrating glass. The channel is two mirrored halves, whose backs are capped with hydrogen and face each other across a gap.", "check_against_measurements": {"summary": "Barriers for holes were compared with 18 photoemission values from three groups, mostly of simple oxides on GaN. A change of insulator within one group's values was 0.63 eV off, against 1.03 eV for predicting no change, but among the metal oxides alone it was hardly better than predicting no change. Barriers for electrons failed the same check (1.6 eV off, no better than no change), and oxynitrides, the interface's own dipole and the other properties are unchecked.", "properties": {"barrier for holes": {"bar": "missed, with an error in a change of 0.63 eV, where 0.5 was allowed and predicting no change gives 1.03", "least_change_taken_as_resolved": "0.65 eV"}}, "failed": {"barrier for electrons": "an error in a change of 1.63 eV, against a bar of 0.50 and 1.60 for predicting no change"}}, "known_limit": "Against 12 measured cases on GaN and SiC, ten of this method's conduction edges were within about 0.8 eV, as often high as low. MgO's was about 3 eV too low, and that of an oxide of Al and Ti 1.5 eV too high. So a change in the barrier for electrons between insulators was no better than predicting none.", "caveats": ["By our own rule, a cell is partly crystallised if its cations' strongest Bragg peak is over half a perfect crystal's. Glassy ones have 0.15 to 0.4 of it, and some lie between.", "The hybrid's gaps of these glasses can miss those of real films by about 2 eV either way. Silica's is 9.9 eV against a measured 8.9 (Afanas'ev and Stesmans, 2000), and MgO's barriers on GaN are 2.3 eV for holes and 0.1 for electrons, against a measured 1.2 and 2.8 (Supardan and colleagues, 2019)."], "against_photoemission": "This very pair wasn't compared. In the check's TiO₂ on GaN, the insulator's conduction edge over the channel's valence edge is 0.53 eV above one group's measured value, and the barrier for holes is 0.34 eV above one group's measured value. Nitrogen moves the valence edge, and this design may miss by another amount.", "quench_ps": 13.8, "partly_crystallised": false, "strongest_bragg_peak_of_the_cations": 0.202, "barriers_ev": {"electrons": 0.698, "holes": -0.035}, "r2scan_gap_at_one_k_point_ev": 1.968, "largest_force_left_ev_angstrom": 0.109, "structure_from_learned_potential": {"lattice_angstrom": [[9.567, 5.524, 0.0], [-9.567, 5.524, 0.0], [0.0, 0.0, 45.494]], "sites_fractional": [["Ga", 0.9974, 0.4976, 0.6149], ["Ga", 0.1612, 0.8286, 0.6168], ["Ga", 0.9943, 0.9951, 0.6137], ["Ga", 0.1693, 0.3352, 0.62], ["Ga", 0.3294, 0.6643, 0.6154], ["Ga", 0.3233, 0.1553, 0.6188], ["Ga", 0.4952, 0.4944, 0.6126], ["Ga", 0.6631, 0.8256, 0.6141], ["Ga", 0.4964, 0.995, 0.617], ["Ga", 0.6644, 0.3234, 0.6197], ["Ga", 0.8295, 0.6595, 0.6154], ["Ga", 0.8269, 0.1564, 0.6188], ["N", 0.1641, 0.6659, 0.6015], ["N", 0.3289, 0.9944, 0.6032], ["N", 0.1629, 0.1671, 0.6033], ["N", 0.3275, 0.4964, 0.6018], ["N", 0.4975, 0.8296, 0.6026], ["N", 0.4957, 0.3224, 0.6042], ["N", 0.6644, 0.6601, 0.6007], ["N", 0.8284, 0.9957, 0.6016], ["N", 0.6653, 0.161, 0.603], ["N", 0.8261, 0.4905, 0.6027], ["N", 0.9951, 0.8274, 0.6018], ["N", 0.9976, 0.3262, 0.6056], ["Ga", 0.1666, 0.6673, 0.5591], ["Ga", 0.3328, 0.9995, 0.5601], ["Ga", 0.1672, 0.1681, 0.5601], ["Ga", 0.3315, 0.4992, 0.5592], ["Ga", 0.4995, 0.8333, 0.5595], ["Ga", 0.5, 0.3304, 0.5604], ["Ga", 0.667, 0.6662, 0.5585], ["Ga", 0.8327, 0.0003, 0.5591], ["Ga", 0.667, 0.1664, 0.5602], ["Ga", 0.8315, 0.498, 0.5597], ["Ga", 0.9996, 0.8322, 0.5591], ["Ga", 1.0, 0.3314, 0.5607], ["N", 0.0, 0.5, 0.5456], ["N", 0.1667, 0.8333, 0.5456], ["N", 0.0, 0.0, 0.5456], ["N", 0.1667, 0.3333, 0.5456], ["N", 0.3333, 0.6667, 0.5456], ["N", 0.3333, 0.1667, 0.5456], ["N", 0.5, 0.5, 0.5456], ["N", 0.6667, 0.8333, 0.5456], ["N", 0.5, 0.0, 0.5456], ["N", 0.6667, 0.3333, 0.5456], ["N", 0.8333, 0.6667, 0.5456], ["N", 0.8333, 0.1667, 0.5456], ["Ga", 0.0, 0.5, 0.5025], ["Ga", 0.1667, 0.8333, 0.5025], ["Ga", 0.0, 0.0, 0.5025], ["Ga", 0.1667, 0.3333, 0.5025], ["Ga", 0.3333, 0.6667, 0.5025], ["Ga", 0.3333, 0.1667, 0.5025], ["Ga", 0.5, 0.5, 0.5025], ["Ga", 0.6667, 0.8333, 0.5025], ["Ga", 0.5, 0.0, 0.5025], ["Ga", 0.6667, 0.3333, 0.5025], ["Ga", 0.8333, 0.6667, 0.5025], ["Ga", 0.8333, 0.1667, 0.5025], ["N", 0.1667, 0.6667, 0.4885], ["N", 0.3333, 1.0, 0.4885], ["N", 0.1667, 0.1667, 0.4885], ["N", 0.3333, 0.5, 0.4885], ["N", 0.5, 0.8333, 0.4885], ["N", 0.5, 0.3333, 0.4885], ["N", 0.6667, 0.6667, 0.4885], ["N", 0.8333, 1.0, 0.4885], ["N", 0.6667, 0.1667, 0.4885], ["N", 0.8333, 0.5, 0.4885], ["N", 0.0, 0.8333, 0.4885], ["N", 1.0, 0.3333, 0.4885], ["Ga", 0.1667, 0.6667, 0.4455], ["Ga", 0.3333, 1.0, 0.4455], ["Ga", 0.1667, 0.1667, 0.4455], ["Ga", 0.3333, 0.5, 0.4455], ["Ga", 0.5, 0.8333, 0.4455], ["Ga", 0.5, 0.3333, 0.4455], ["Ga", 0.6667, 0.6667, 0.4455], ["Ga", 0.8333, 1.0, 0.4455], ["Ga", 0.6667, 0.1667, 0.4455], ["Ga", 0.8333, 0.5, 0.4455], ["Ga", 0.0, 0.8333, 0.4455], ["Ga", 1.0, 0.3333, 0.4455], ["N", 0.0, 0.5, 0.4314], ["N", 0.1667, 0.8333, 0.4314], ["N", 0.0, 0.0, 0.4314], ["N", 0.1667, 0.3333, 0.4314], ["N", 0.3333, 0.6667, 0.4314], ["N", 0.3333, 0.1667, 0.4314], ["N", 0.5, 0.5, 0.4314], ["N", 0.6667, 0.8333, 0.4314], ["N", 0.5, 0.0, 0.4314], ["N", 0.6667, 0.3333, 0.4314], ["N", 0.8333, 0.6667, 0.4314], ["N", 0.8333, 0.1667, 0.4314], ["Ga", 0.0, 0.5, 0.3884], ["Ga", 0.1667, 0.8333, 0.3884], ["Ga", 0.0, 0.0, 0.3884], ["Ga", 0.1667, 0.3333, 0.3884], ["Ga", 0.3333, 0.6667, 0.3884], ["Ga", 0.3333, 0.1667, 0.3884], ["Ga", 0.5, 0.5, 0.3884], ["Ga", 0.6667, 0.8333, 0.3884], ["Ga", 0.5, 0.0, 0.3884], ["Ga", 0.6667, 0.3333, 0.3884], ["Ga", 0.8333, 0.6667, 0.3884], ["Ga", 0.8333, 0.1667, 0.3884], ["N", 0.1667, 0.6667, 0.3743], ["N", 0.3333, 1.0, 0.3743], ["N", 0.1667, 0.1667, 0.3743], ["N", 0.3333, 0.5, 0.3743], ["N", 0.5, 0.8333, 0.3743], ["N", 0.5, 0.3333, 0.3743], ["N", 0.6667, 0.6667, 0.3743], ["N", 0.8333, 1.0, 0.3743], ["N", 0.6667, 0.1667, 0.3743], ["N", 0.8333, 0.5, 0.3743], ["N", 0.0, 0.8333, 0.3743], ["N", 1.0, 0.3333, 0.3743], ["H", 0.3333, 1.0, 0.3519], ["H", 0.1667, 0.1667, 0.3519], ["H", 0.3333, 0.5, 0.3519], ["H", 0.5, 0.8333, 0.3519], ["H", 0.6667, 0.6667, 0.3519], ["H", 0.6667, 0.1667, 0.3519], ["H", 0.8333, 0.5, 0.3519], ["H", 0.0, 0.8333, 0.3519], ["H", 1.0, 0.3333, 0.3519], ["Ga", 0.9986, 0.4993, 0.0004], ["Ga", 0.1658, 0.8361, 0.007], ["Ga", 0.996, 0.0079, 0.9973], ["Ga", 0.1664, 0.3385, 0.0011], ["Ga", 0.3347, 0.6737, 0.0004], ["Ga", 0.3312, 0.1734, 0.9994], ["Ga", 0.5027, 0.5034, 1.0], ["Ga", 0.6624, 0.8332, 0.0005], ["Ga", 0.5033, 0.0037, 0.9993], ["Ga", 0.6655, 0.3358, 0.0002], ["Ga", 0.8302, 0.667, 0.0022], ["Ga", 0.8286, 0.167, 0.9999], ["N", 0.1654, 0.669, 0.0149], ["N", 0.3337, 0.0052, 0.0127], ["N", 0.1625, 0.1685, 0.014], ["N", 0.3359, 0.5065, 0.014], ["N", 0.4973, 0.8368, 0.0152], ["N", 0.4988, 0.335, 0.0146], ["N", 0.6643, 0.6687, 0.0152], ["N", 0.8292, 0.0003, 0.0139], ["N", 0.6653, 0.17, 0.0148], ["N", 0.8349, 0.5014, 0.0147], ["N", 0.999, 0.8399, 0.0127], ["N", 0.9972, 0.3321, 0.0143], ["Ga", 0.1668, 0.6653, 0.0581], ["Ga", 0.336, 0.0029, 0.0573], ["Ga", 0.1658, 0.1666, 0.0567], ["Ga", 0.3344, 0.501, 0.057], ["Ga", 0.4999, 0.8339, 0.0573], ["Ga", 0.5002, 0.3339, 0.0571], ["Ga", 0.6653, 0.6667, 0.0575], ["Ga", 0.8328, 0.0001, 0.0567], ["Ga", 0.667, 0.1672, 0.0571], ["Ga", 0.8334, 0.4993, 0.0573], ["Ga", 0.9983, 0.8348, 0.0574], ["Ga", 0.9994, 0.3324, 0.0571], ["N", 0.0, 0.5, 0.0712], ["N", 0.1667, 0.8333, 0.0712], ["N", 0.0, 0.0, 0.0712], ["N", 0.1667, 0.3333, 0.0712], ["N", 0.3333, 0.6667, 0.0712], ["N", 0.3333, 0.1667, 0.0712], ["N", 0.5, 0.5, 0.0712], ["N", 0.6667, 0.8333, 0.0712], ["N", 0.5, 0.0, 0.0712], ["N", 0.6667, 0.3333, 0.0712], ["N", 0.8333, 0.6667, 0.0712], ["N", 0.8333, 0.1667, 0.0712], ["Ga", 0.0, 0.5, 0.1142], ["Ga", 0.1667, 0.8333, 0.1142], ["Ga", 0.0, 0.0, 0.1142], ["Ga", 0.1667, 0.3333, 0.1142], ["Ga", 0.3333, 0.6667, 0.1142], ["Ga", 0.3333, 0.1667, 0.1142], ["Ga", 0.5, 0.5, 0.1142], ["Ga", 0.6667, 0.8333, 0.1142], ["Ga", 0.5, 0.0, 0.1142], ["Ga", 0.6667, 0.3333, 0.1142], ["Ga", 0.8333, 0.6667, 0.1142], ["Ga", 0.8333, 0.1667, 0.1142], ["N", 0.1667, 0.6667, 0.1282], ["N", 0.3333, 1.0, 0.1282], ["N", 0.1667, 0.1667, 0.1282], ["N", 0.3333, 0.5, 0.1282], ["N", 0.5, 0.8333, 0.1282], ["N", 0.5, 0.3333, 0.1282], ["N", 0.6667, 0.6667, 0.1282], ["N", 0.8333, 1.0, 0.1282], ["N", 0.6667, 0.1667, 0.1282], ["N", 0.8333, 0.5, 0.1282], ["N", 0.0, 0.8333, 0.1282], ["N", 1.0, 0.3333, 0.1282], ["Ga", 0.1667, 0.6667, 0.1713], ["Ga", 0.3333, 1.0, 0.1713], ["Ga", 0.1667, 0.1667, 0.1713], ["Ga", 0.3333, 0.5, 0.1713], ["Ga", 0.5, 0.8333, 0.1713], ["Ga", 0.5, 0.3333, 0.1713], ["Ga", 0.6667, 0.6667, 0.1713], ["Ga", 0.8333, 1.0, 0.1713], ["Ga", 0.6667, 0.1667, 0.1713], ["Ga", 0.8333, 0.5, 0.1713], ["Ga", 0.0, 0.8333, 0.1713], ["Ga", 1.0, 0.3333, 0.1713], ["N", 0.0, 0.5, 0.1853], ["N", 0.1667, 0.8333, 0.1853], ["N", 0.0, 0.0, 0.1853], ["N", 0.1667, 0.3333, 0.1853], ["N", 0.3333, 0.6667, 0.1853], ["N", 0.3333, 0.1667, 0.1853], ["N", 0.5, 0.5, 0.1853], ["N", 0.6667, 0.8333, 0.1853], ["N", 0.5, 0.0, 0.1853], ["N", 0.6667, 0.3333, 0.1853], ["N", 0.8333, 0.6667, 0.1853], ["N", 0.8333, 0.1667, 0.1853], ["Ga", 0.0, 0.5, 0.2284], ["Ga", 0.1667, 0.8333, 0.2284], ["Ga", 0.0, 0.0, 0.2284], ["Ga", 0.1667, 0.3333, 0.2284], ["Ga", 0.3333, 0.6667, 0.2284], ["Ga", 0.3333, 0.1667, 0.2284], ["Ga", 0.5, 0.5, 0.2284], ["Ga", 0.6667, 0.8333, 0.2284], ["Ga", 0.5, 0.0, 0.2284], ["Ga", 0.6667, 0.3333, 0.2284], ["Ga", 0.8333, 0.6667, 0.2284], ["Ga", 0.8333, 0.1667, 0.2284], ["N", 0.1667, 0.6667, 0.2424], ["N", 0.3333, 1.0, 0.2424], ["N", 0.1667, 0.1667, 0.2424], ["N", 0.3333, 0.5, 0.2424], ["N", 0.5, 0.8333, 0.2424], ["N", 0.5, 0.3333, 0.2424], ["N", 0.6667, 0.6667, 0.2424], ["N", 0.8333, 1.0, 0.2424], ["N", 0.6667, 0.1667, 0.2424], ["N", 0.8333, 0.5, 0.2424], ["N", 0.0, 0.8333, 0.2424], ["N", 1.0, 0.3333, 0.2424], ["H", 0.3333, 1.0, 0.2648], ["H", 0.1667, 0.1667, 0.2648], ["H", 0.3333, 0.5, 0.2648], ["H", 0.5, 0.8333, 0.2648], ["H", 0.6667, 0.6667, 0.2648], ["H", 0.6667, 0.1667, 0.2648], ["H", 0.8333, 0.5, 0.2648], ["H", 0.0, 0.8333, 0.2648], ["H", 1.0, 0.3333, 0.2648], ["Ti", 0.731, 0.5902, 0.8776], ["Ti", 0.5473, 0.9851, 0.876], ["N", 0.2716, 0.2167, 0.7196], ["N", 0.3396, 0.1164, 0.7947], ["Hf", 0.9001, 0.101, 0.9286], ["Ti", 0.7967, 0.9538, 0.6798], ["O", 0.4309, 0.7993, 0.745], ["N", 0.1048, 0.1338, 0.7783], ["O", 0.8128, 0.3097, 0.9117], ["Ti", 0.7794, 0.2128, 0.763], ["N", 0.157, 0.6515, 0.844], ["Ti", 0.6583, 0.1902, 0.9388], ["O", 0.5524, 0.7402, 0.8049], ["N", 0.6158, 0.8934, 0.8563], ["N", 0.2816, 0.4595, 0.8599], ["O", 0.032, 0.6705, 0.788], ["O", 0.4906, 0.5036, 0.6528], ["O", 0.3295, 0.7001, 0.9592], ["Ti", 0.4257, 0.5611, 0.8204], ["O", 0.2003, 0.3824, 0.961], ["Hf", 0.5075, 0.3159, 0.8014], ["O", 0.4313, 0.4395, 0.796], ["O", 0.9764, 0.033, 0.9581], ["O", 0.8536, 0.9611, 0.8131], ["O", 0.9172, 0.4261, 0.7616], ["N", 0.7183, 0.7514, 0.7061], ["O", 0.1137, 0.5846, 0.9054], ["O", 0.1974, 0.9514, 0.7504], ["O", 0.3642, 0.8494, 0.7997], ["Ti", 0.1908, 0.5393, 0.9387], ["O", 0.0181, 0.806, 0.7047], ["O", 0.1033, 0.9136, 0.8242], ["O", 0.7976, 0.1057, 0.6598], ["N", 0.2399, 0.5417, 0.8046], ["Hf", 0.3715, 0.1306, 0.7418], ["O", 0.1866, 0.0957, 0.8617], ["N", 0.6654, 0.3401, 0.9585], ["O", 0.6802, 0.8017, 0.6542], ["O", 0.9379, 0.0163, 0.8857], ["Ti", 0.515, 0.8563, 0.9398], ["O", 0.0627, 0.2459, 0.8343], ["O", 0.8526, 0.237, 0.8058], ["Ti", 0.9625, 0.1419, 0.8015], ["O", 0.7252, 0.384, 0.8029], ["O", 0.5071, 0.4817, 0.9585], ["Ti", 0.333, 0.3528, 0.9415], ["O", 0.5696, 0.4348, 0.9], ["O", 0.6902, 0.9802, 0.9107], ["O", 0.7711, 0.5652, 0.7474], ["O", 0.9211, 0.8499, 0.7673], ["Ti", 0.7485, 0.7972, 0.7919], ["Ti", 0.0211, 0.9128, 0.8615], ["Hf", 0.1406, 0.2409, 0.8753], ["O", 0.0918, 0.8375, 0.8849], ["O", 0.3108, 0.2025, 0.9604], ["Hf", 0.358, 0.3218, 0.6805], ["O", 0.8165, 0.1733, 0.9589], ["O", 0.7978, 0.646, 0.9632], ["O", 0.0919, 0.3591, 0.7188], ["O", 0.0127, 0.5327, 0.6539], ["Ti", 0.3112, 0.0645, 0.8353], ["N", 0.7528, 0.4393, 0.8616], ["O", 0.311, 0.6615, 0.6556], ["Ti", 0.9045, 0.4678, 0.8929], ["O", 0.3156, 0.3067, 0.9013], ["N", 0.9583, 0.0068, 0.7093], ["Ti", 0.8904, 0.8234, 0.7265], ["O", 0.9711, 0.9767, 0.6546], ["O", 0.8752, 0.5144, 0.7036], ["O", 0.5394, 0.1439, 0.9051], ["O", 0.5066, 0.1544, 0.7094], ["O", 0.81, 0.6363, 0.6566], ["N", 0.8357, 0.5838, 0.9086], ["Ti", 0.6573, 0.6246, 0.6734], ["Ti", 0.4367, 0.507, 0.8872], ["O", 0.6259, 0.8147, 0.9611], ["Ti", 0.6277, 0.127, 0.6814], ["Hf", 0.6774, 0.385, 0.7207], ["Ti", 0.515, 0.8703, 0.7791], ["O", 0.352, 0.539, 0.9186], ["O", 0.4107, 0.8332, 0.9021], ["Ti", 0.8453, 0.561, 0.782], ["O", 0.7577, 0.6461, 0.8029], ["N", 0.7779, 0.2566, 0.7211], ["Ti", 0.1975, 0.6888, 0.8042], ["O", 0.1347, 0.6068, 0.7049], ["O", 0.542, 0.5562, 0.8502], ["Ti", 0.2509, 0.5472, 0.6851], ["O", 0.6683, 0.831, 0.7579], ["O", 0.6253, 0.6894, 0.8979], ["N", 0.5257, 0.0088, 0.9582], ["O", 0.1271, 0.8319, 0.6575], ["Ti", 0.9633, 0.4228, 0.7233], ["O", 0.0517, 0.2709, 0.9105], ["O", 0.5665, 0.4429, 0.6967], ["Ti", 0.023, 0.6521, 0.6811], ["Ti", 0.5765, 0.2827, 0.8766], ["Ti", 0.7915, 0.3127, 0.8352], ["Ti", 0.1174, 0.9739, 0.7832], ["Ti", 0.7267, 0.8628, 0.88], ["O", 0.0491, 0.5098, 0.962], ["Ti", 0.1092, 0.9812, 0.6776], ["O", 0.3709, 0.9545, 0.8572], ["O", 0.6554, 0.1678, 0.8554], ["O", 0.214, 0.3738, 0.6629], ["Ti", 0.6904, 0.5068, 0.9399], ["O", 0.4149, 0.6078, 0.7048], ["O", 0.8989, 0.1476, 0.7598], ["Hf", 0.2252, 0.7678, 0.88], ["O", 0.5031, 0.0016, 0.6574], ["O", 0.8296, 0.7761, 0.8604], ["N", 0.4584, 0.245, 0.8453], ["O", 0.645, 0.9495, 0.7019], ["Hf", 0.0785, 0.183, 0.7346], ["O", 0.6101, 0.0611, 0.7732], ["O", 0.953, 0.3877, 0.8574], ["N", 0.2748, 0.1351, 0.6599], ["Ti", 0.5613, 0.7813, 0.7218], ["O", 0.6721, 0.2843, 0.6602], ["O", 0.5494, 0.3037, 0.7571], ["Ti", 0.141, 0.4647, 0.8389]]}, "structure_after_r2scan": {"lattice_angstrom": [[9.567, 5.524, 0.0], [-9.567, 5.524, 0.0], [0.0, 0.0, 45.494]], "sites_fractional": [["Ga", 0.0001, 0.4987, 0.6151], ["Ga", 0.1641, 0.8292, 0.6164], ["Ga", 0.9967, 0.9957, 0.6135], ["Ga", 0.1736, 0.3363, 0.6206], ["Ga", 0.332, 0.6644, 0.6156], ["Ga", 0.3261, 0.1563, 0.6193], ["Ga", 0.4991, 0.4968, 0.6131], ["Ga", 0.6661, 0.827, 0.6148], ["Ga", 0.4999, 0.9964, 0.6174], ["Ga", 0.6686, 0.3249, 0.6194], ["Ga", 0.8323, 0.6609, 0.6154], ["Ga", 0.8303, 0.1577, 0.6191], ["N", 0.1672, 0.6665, 0.6014], ["N", 0.3323, 0.9958, 0.6033], ["N", 0.1656, 0.1677, 0.6034], ["N", 0.3307, 0.4971, 0.6019], ["N", 0.5001, 0.8304, 0.6028], ["N", 0.4985, 0.3239, 0.6044], ["N", 0.6674, 0.6622, 0.6007], ["N", 0.8306, 0.9965, 0.6017], ["N", 0.6682, 0.1616, 0.6029], ["N", 0.8293, 0.4922, 0.6025], ["N", 0.9979, 0.8285, 0.6015], ["N", 0.0011, 0.3276, 0.6057], ["Ga", 0.167, 0.6674, 0.5592], ["Ga", 0.3334, 0.9998, 0.5602], ["Ga", 0.1676, 0.1684, 0.5603], ["Ga", 0.3318, 0.4992, 0.5594], ["Ga", 0.4999, 0.8334, 0.5598], ["Ga", 0.5002, 0.3306, 0.5606], ["Ga", 0.6673, 0.6666, 0.5587], ["Ga", 0.8327, 0.0003, 0.5593], ["Ga", 0.6672, 0.1664, 0.5603], ["Ga", 0.8319, 0.4983, 0.5598], ["Ga", 0.9998, 0.8322, 0.5591], ["Ga", 0.0004, 0.3315, 0.561], ["N", 0.0, 0.5, 0.5456], ["N", 0.1667, 0.8333, 0.5456], ["N", 0.0, 0.0, 0.5456], ["N", 0.1667, 0.3333, 0.5456], ["N", 0.3333, 0.6667, 0.5456], ["N", 0.3333, 0.1667, 0.5456], ["N", 0.5, 0.5, 0.5456], ["N", 0.6667, 0.8333, 0.5456], ["N", 0.5, 0.0, 0.5456], ["N", 0.6667, 0.3333, 0.5456], ["N", 0.8333, 0.6667, 0.5456], ["N", 0.8333, 0.1667, 0.5456], ["Ga", 0.0, 0.5, 0.5025], ["Ga", 0.1667, 0.8333, 0.5025], ["Ga", 0.0, 0.0, 0.5025], ["Ga", 0.1667, 0.3333, 0.5025], ["Ga", 0.3333, 0.6667, 0.5025], ["Ga", 0.3333, 0.1667, 0.5025], ["Ga", 0.5, 0.5, 0.5025], ["Ga", 0.6667, 0.8333, 0.5025], ["Ga", 0.5, 0.0, 0.5025], ["Ga", 0.6667, 0.3333, 0.5025], ["Ga", 0.8333, 0.6667, 0.5025], ["Ga", 0.8333, 0.1667, 0.5025], ["N", 0.1667, 0.6667, 0.4885], ["N", 0.3333, 1.0, 0.4885], ["N", 0.1667, 0.1667, 0.4885], ["N", 0.3333, 0.5, 0.4885], ["N", 0.5, 0.8333, 0.4885], ["N", 0.5, 0.3333, 0.4885], ["N", 0.6667, 0.6667, 0.4885], ["N", 0.8333, 1.0, 0.4885], ["N", 0.6667, 0.1667, 0.4885], ["N", 0.8333, 0.5, 0.4885], ["N", 0.0, 0.8333, 0.4885], ["N", 1.0, 0.3333, 0.4885], ["Ga", 0.1667, 0.6667, 0.4455], ["Ga", 0.3333, 1.0, 0.4455], ["Ga", 0.1667, 0.1667, 0.4455], ["Ga", 0.3333, 0.5, 0.4455], ["Ga", 0.5, 0.8333, 0.4455], ["Ga", 0.5, 0.3333, 0.4455], ["Ga", 0.6667, 0.6667, 0.4455], ["Ga", 0.8333, 1.0, 0.4455], ["Ga", 0.6667, 0.1667, 0.4455], ["Ga", 0.8333, 0.5, 0.4455], ["Ga", 0.0, 0.8333, 0.4455], ["Ga", 1.0, 0.3333, 0.4455], ["N", 0.0, 0.5, 0.4314], ["N", 0.1667, 0.8333, 0.4314], ["N", 0.0, 0.0, 0.4314], ["N", 0.1667, 0.3333, 0.4314], ["N", 0.3333, 0.6667, 0.4314], ["N", 0.3333, 0.1667, 0.4314], ["N", 0.5, 0.5, 0.4314], ["N", 0.6667, 0.8333, 0.4314], ["N", 0.5, 0.0, 0.4314], ["N", 0.6667, 0.3333, 0.4314], ["N", 0.8333, 0.6667, 0.4314], ["N", 0.8333, 0.1667, 0.4314], ["Ga", 0.0, 0.5, 0.3884], ["Ga", 0.1667, 0.8333, 0.3884], ["Ga", 0.0, 0.0, 0.3884], ["Ga", 0.1667, 0.3333, 0.3884], ["Ga", 0.3333, 0.6667, 0.3884], ["Ga", 0.3333, 0.1667, 0.3884], ["Ga", 0.5, 0.5, 0.3884], ["Ga", 0.6667, 0.8333, 0.3884], ["Ga", 0.5, 0.0, 0.3884], ["Ga", 0.6667, 0.3333, 0.3884], ["Ga", 0.8333, 0.6667, 0.3884], ["Ga", 0.8333, 0.1667, 0.3884], ["N", 0.1667, 0.6667, 0.3743], ["N", 0.3333, 1.0, 0.3743], ["N", 0.1667, 0.1667, 0.3743], ["N", 0.3333, 0.5, 0.3743], ["N", 0.5, 0.8333, 0.3743], ["N", 0.5, 0.3333, 0.3743], ["N", 0.6667, 0.6667, 0.3743], ["N", 0.8333, 1.0, 0.3743], ["N", 0.6667, 0.1667, 0.3743], ["N", 0.8333, 0.5, 0.3743], ["N", 0.0, 0.8333, 0.3743], ["N", 1.0, 0.3333, 0.3743], ["H", 0.3333, 1.0, 0.3519], ["H", 0.1667, 0.1667, 0.3519], ["H", 0.3333, 0.5, 0.3519], ["H", 0.5, 0.8333, 0.3519], ["H", 0.6667, 0.6667, 0.3519], ["H", 0.6667, 0.1667, 0.3519], ["H", 0.8333, 0.5, 0.3519], ["H", 0.0, 0.8333, 0.3519], ["H", 1.0, 0.3333, 0.3519], ["Ga", 0.0027, 0.501, 0.9996], ["Ga", 0.1686, 0.8376, 0.0065], ["Ga", 0.9992, 0.0095, 0.9971], ["Ga", 0.17, 0.3401, 0.0009], ["Ga", 0.3376, 0.675, 0.0001], ["Ga", 0.3343, 0.1746, 0.9993], ["Ga", 0.5062, 0.5048, 0.9995], ["Ga", 0.6656, 0.8344, 1.0], ["Ga", 0.507, 0.0056, 0.9987], ["Ga", 0.6689, 0.3379, 0.9996], ["Ga", 0.8333, 0.6687, 0.0016], ["Ga", 0.8325, 0.169, 0.9995], ["N", 0.1684, 0.6706, 0.0147], ["N", 0.3369, 0.0066, 0.0127], ["N", 0.1658, 0.1703, 0.0139], ["N", 0.3396, 0.5083, 0.0139], ["N", 0.5006, 0.8383, 0.0149], ["N", 0.5021, 0.3369, 0.0145], ["N", 0.6675, 0.6699, 0.0149], ["N", 0.8321, 0.002, 0.0136], ["N", 0.6691, 0.1721, 0.0145], ["N", 0.8387, 0.5035, 0.0143], ["N", 0.0018, 0.8415, 0.0127], ["N", 0.0009, 0.3341, 0.0141], ["Ga", 0.1669, 0.6654, 0.0577], ["Ga", 0.3364, 0.0031, 0.0571], ["Ga", 0.1661, 0.1669, 0.0566], ["Ga", 0.3349, 0.5013, 0.0568], ["Ga", 0.5003, 0.8341, 0.057], ["Ga", 0.5007, 0.3342, 0.0569], ["Ga", 0.6656, 0.6668, 0.0572], ["Ga", 0.8329, 0.0003, 0.0564], ["Ga", 0.6674, 0.1676, 0.0568], ["Ga", 0.8338, 0.4995, 0.0569], ["Ga", 0.9985, 0.835, 0.0572], ["Ga", 0.9997, 0.3327, 0.0569], ["N", 0.0, 0.5, 0.0712], ["N", 0.1667, 0.8333, 0.0712], ["N", 0.0, 0.0, 0.0712], ["N", 0.1667, 0.3333, 0.0712], ["N", 0.3333, 0.6667, 0.0712], ["N", 0.3333, 0.1667, 0.0712], ["N", 0.5, 0.5, 0.0712], ["N", 0.6667, 0.8333, 0.0712], ["N", 0.5, 0.0, 0.0712], ["N", 0.6667, 0.3333, 0.0712], ["N", 0.8333, 0.6667, 0.0712], ["N", 0.8333, 0.1667, 0.0712], ["Ga", 0.0, 0.5, 0.1142], ["Ga", 0.1667, 0.8333, 0.1142], ["Ga", 0.0, 0.0, 0.1142], ["Ga", 0.1667, 0.3333, 0.1142], ["Ga", 0.3333, 0.6667, 0.1142], ["Ga", 0.3333, 0.1667, 0.1142], ["Ga", 0.5, 0.5, 0.1142], ["Ga", 0.6667, 0.8333, 0.1142], ["Ga", 0.5, 0.0, 0.1142], ["Ga", 0.6667, 0.3333, 0.1142], ["Ga", 0.8333, 0.6667, 0.1142], ["Ga", 0.8333, 0.1667, 0.1142], ["N", 0.1667, 0.6667, 0.1282], ["N", 0.3333, 1.0, 0.1282], ["N", 0.1667, 0.1667, 0.1282], ["N", 0.3333, 0.5, 0.1282], ["N", 0.5, 0.8333, 0.1282], ["N", 0.5, 0.3333, 0.1282], ["N", 0.6667, 0.6667, 0.1282], ["N", 0.8333, 1.0, 0.1282], ["N", 0.6667, 0.1667, 0.1282], ["N", 0.8333, 0.5, 0.1282], ["N", 0.0, 0.8333, 0.1282], ["N", 1.0, 0.3333, 0.1282], ["Ga", 0.1667, 0.6667, 0.1713], ["Ga", 0.3333, 1.0, 0.1713], ["Ga", 0.1667, 0.1667, 0.1713], ["Ga", 0.3333, 0.5, 0.1713], ["Ga", 0.5, 0.8333, 0.1713], ["Ga", 0.5, 0.3333, 0.1713], ["Ga", 0.6667, 0.6667, 0.1713], ["Ga", 0.8333, 1.0, 0.1713], ["Ga", 0.6667, 0.1667, 0.1713], ["Ga", 0.8333, 0.5, 0.1713], ["Ga", 0.0, 0.8333, 0.1713], ["Ga", 1.0, 0.3333, 0.1713], ["N", 0.0, 0.5, 0.1853], ["N", 0.1667, 0.8333, 0.1853], ["N", 0.0, 0.0, 0.1853], ["N", 0.1667, 0.3333, 0.1853], ["N", 0.3333, 0.6667, 0.1853], ["N", 0.3333, 0.1667, 0.1853], ["N", 0.5, 0.5, 0.1853], ["N", 0.6667, 0.8333, 0.1853], ["N", 0.5, 0.0, 0.1853], ["N", 0.6667, 0.3333, 0.1853], ["N", 0.8333, 0.6667, 0.1853], ["N", 0.8333, 0.1667, 0.1853], ["Ga", 0.0, 0.5, 0.2284], ["Ga", 0.1667, 0.8333, 0.2284], ["Ga", 0.0, 0.0, 0.2284], ["Ga", 0.1667, 0.3333, 0.2284], ["Ga", 0.3333, 0.6667, 0.2284], ["Ga", 0.3333, 0.1667, 0.2284], ["Ga", 0.5, 0.5, 0.2284], ["Ga", 0.6667, 0.8333, 0.2284], ["Ga", 0.5, 0.0, 0.2284], ["Ga", 0.6667, 0.3333, 0.2284], ["Ga", 0.8333, 0.6667, 0.2284], ["Ga", 0.8333, 0.1667, 0.2284], ["N", 0.1667, 0.6667, 0.2424], ["N", 0.3333, 1.0, 0.2424], ["N", 0.1667, 0.1667, 0.2424], ["N", 0.3333, 0.5, 0.2424], ["N", 0.5, 0.8333, 0.2424], ["N", 0.5, 0.3333, 0.2424], ["N", 0.6667, 0.6667, 0.2424], ["N", 0.8333, 1.0, 0.2424], ["N", 0.6667, 0.1667, 0.2424], ["N", 0.8333, 0.5, 0.2424], ["N", 0.0, 0.8333, 0.2424], ["N", 1.0, 0.3333, 0.2424], ["H", 0.3333, 1.0, 0.2648], ["H", 0.1667, 0.1667, 0.2648], ["H", 0.3333, 0.5, 0.2648], ["H", 0.5, 0.8333, 0.2648], ["H", 0.6667, 0.6667, 0.2648], ["H", 0.6667, 0.1667, 0.2648], ["H", 0.8333, 0.5, 0.2648], ["H", 0.0, 0.8333, 0.2648], ["H", 1.0, 0.3333, 0.2648], ["Ti", 0.7448, 0.5946, 0.8766], ["Ti", 0.5642, 0.99, 0.8764], ["N", 0.2967, 0.2384, 0.7211], ["N", 0.355, 0.1213, 0.7948], ["Hf", 0.9124, 0.1075, 0.9282], ["Ti", 0.8089, 0.9579, 0.6802], ["O", 0.4475, 0.8047, 0.7455], ["N", 0.1224, 0.1452, 0.7786], ["O", 0.8215, 0.3099, 0.911], ["Ti", 0.7968, 0.2187, 0.763], ["N", 0.1758, 0.6576, 0.8443], ["Ti", 0.6674, 0.1931, 0.9388], ["O", 0.5685, 0.7444, 0.8049], ["N", 0.6309, 0.8956, 0.8569], ["N", 0.3003, 0.4646, 0.8596], ["O", 0.0495, 0.6764, 0.7885], ["O", 0.5005, 0.5072, 0.653], ["O", 0.3356, 0.7013, 0.959], ["Ti", 0.4428, 0.566, 0.8209], ["O", 0.2085, 0.3824, 0.9611], ["Hf", 0.5244, 0.3219, 0.8018], ["O", 0.4474, 0.4443, 0.7963], ["O", 0.9843, 0.0361, 0.9578], ["O", 0.8712, 0.9703, 0.8128], ["O", 0.9327, 0.432, 0.761], ["N", 0.7384, 0.7636, 0.706], ["O", 0.1266, 0.5875, 0.905], ["O", 0.2086, 0.9642, 0.7491], ["O", 0.3811, 0.8573, 0.8], ["Ti", 0.1982, 0.537, 0.938], ["O", 0.0309, 0.8094, 0.7043], ["O", 0.1193, 0.9219, 0.8244], ["O", 0.807, 0.1101, 0.6597], ["N", 0.2556, 0.5472, 0.8045], ["Hf", 0.3878, 0.1401, 0.7419], ["O", 0.2025, 0.1014, 0.8623], ["N", 0.6736, 0.344, 0.9579], ["O", 0.6869, 0.8065, 0.6545], ["O", 0.9537, 0.0235, 0.8866], ["Ti", 0.5172, 0.8549, 0.9402], ["O", 0.0777, 0.2513, 0.8353], ["O", 0.8737, 0.2492, 0.8051], ["Ti", 0.9804, 0.1514, 0.8017], ["O", 0.7423, 0.3908, 0.8029], ["O", 0.515, 0.4831, 0.9584], ["Ti", 0.3418, 0.3535, 0.9416], ["O", 0.5857, 0.4391, 0.8994], ["O", 0.7027, 0.9859, 0.9106], ["O", 0.788, 0.5732, 0.7479], ["O", 0.937, 0.8567, 0.7676], ["Ti", 0.7668, 0.8044, 0.7921], ["Ti", 0.036, 0.9188, 0.8619], ["Hf", 0.1543, 0.2441, 0.8759], ["O", 0.1035, 0.8395, 0.885], ["O", 0.3201, 0.2022, 0.9601], ["Hf", 0.3723, 0.3256, 0.681], ["O", 0.8241, 0.1759, 0.9587], ["O", 0.8072, 0.6518, 0.9625], ["O", 0.1104, 0.3686, 0.7177], ["O", 0.017, 0.5362, 0.6538], ["Ti", 0.3261, 0.068, 0.8358], ["N", 0.7685, 0.4454, 0.8609], ["O", 0.3171, 0.6584, 0.6556], ["Ti", 0.9164, 0.4709, 0.8931], ["O", 0.3311, 0.3122, 0.9014], ["N", 0.9804, 0.0166, 0.7086], ["Ti", 0.9098, 0.8354, 0.727], ["O", 0.9753, 0.9751, 0.654], ["O", 0.8899, 0.5211, 0.7037], ["O", 0.5512, 0.1466, 0.9051], ["O", 0.5208, 0.1642, 0.7089], ["O", 0.8147, 0.6409, 0.6561], ["N", 0.8495, 0.5882, 0.9083], ["Ti", 0.6664, 0.6302, 0.6742], ["Ti", 0.4522, 0.5122, 0.8873], ["O", 0.6321, 0.8149, 0.9607], ["Ti", 0.6396, 0.1332, 0.6811], ["Hf", 0.6935, 0.3942, 0.7215], ["Ti", 0.5312, 0.8747, 0.7799], ["O", 0.3608, 0.5419, 0.9185], ["O", 0.4247, 0.8362, 0.9022], ["Ti", 0.8625, 0.5685, 0.7825], ["O", 0.7754, 0.6531, 0.8035], ["N", 0.7927, 0.2629, 0.7209], ["Ti", 0.2152, 0.6959, 0.8046], ["O", 0.1513, 0.6131, 0.7044], ["O", 0.5592, 0.5603, 0.8506], ["Ti", 0.2655, 0.5481, 0.6861], ["O", 0.6865, 0.8381, 0.758], ["O", 0.638, 0.6913, 0.8983], ["N", 0.5311, 0.0108, 0.9577], ["O", 0.1346, 0.8337, 0.6566], ["Ti", 0.9765, 0.4275, 0.7229], ["O", 0.0673, 0.2794, 0.9111], ["O", 0.5841, 0.4503, 0.6966], ["Ti", 0.0392, 0.6579, 0.6815], ["Ti", 0.5929, 0.2857, 0.8764], ["Ti", 0.809, 0.3195, 0.8354], ["Ti", 0.1388, 0.988, 0.7836], ["Ti", 0.7409, 0.8672, 0.8813], ["O", 0.0556, 0.5099, 0.9614], ["Ti", 0.114, 0.981, 0.6771], ["O", 0.3843, 0.9582, 0.8578], ["O", 0.6737, 0.1721, 0.8555], ["O", 0.2254, 0.375, 0.6628], ["Ti", 0.702, 0.5119, 0.9392], ["O", 0.4349, 0.6151, 0.7043], ["O", 0.9165, 0.1545, 0.7591], ["Hf", 0.2388, 0.7727, 0.8804], ["O", 0.513, 0.0054, 0.6576], ["O", 0.8443, 0.7828, 0.8609], ["N", 0.475, 0.249, 0.8454], ["O", 0.6599, 0.956, 0.7023], ["Hf", 0.0982, 0.1939, 0.7346], ["O", 0.6291, 0.0654, 0.7735], ["O", 0.9697, 0.3959, 0.8575], ["N", 0.2809, 0.1361, 0.6605], ["Ti", 0.5778, 0.7884, 0.7225], ["O", 0.6832, 0.288, 0.6593], ["O", 0.5663, 0.3101, 0.7576], ["Ti", 0.1587, 0.4702, 0.839]]}, "definitions": "The barrier for holes is the channel's valence edge less the insulator's, and that for electrons is the insulator's conduction edge less the channel's. By our own rule, the glass's valence edge passes over one filled level for every 20 anions, which in oxides usually puts it 0.2 to 0.7 eV under the highest, and with nitrogen can put it further. Its conduction edge passes over up to as many empty levels that are spread over fewer than ten atoms.", "run_times": ["r²SCAN and HSE06 on the channel's crystal (4 atoms): 11 s on 16 vCPUs (Intel Xeon).", "melt, quench and vibrations of the glass with PET-MAD, 6 runs (110 atoms): 1,026 to 2,282 s each on 4 vCPUs (AMD EPYC, Intel Xeon).", "r²SCAN relaxation of the glass in the DFT code, 6 runs (110 atoms): 289 to 811 s each on 16 vCPUs (AMD EPYC, Intel Xeon).", "levels of the glass in the DFT code, once with HSE06 and twice with dielectric-dependent PBE0, 6 runs (110 atoms): 410 to 953 s each on 16 vCPUs (AMD EPYC).", "melt and quench of the insulator on the channel with PET-MAD, 10 runs (289 atoms): 1,059 to 1,849 s each on 16 vCPUs (AMD EPYC, Intel Xeon).", "r²SCAN relaxation of the stack in the DFT code, 10 runs (379 atoms): 529 to 1,049 s each on 16 vCPUs (AMD EPYC, Intel Xeon)."]}